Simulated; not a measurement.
{"material": "amorphous Al₀.₅Ti₀.₅O₁.₅N₀.₁₇ on 3C-SiC", "family": "amorphous insulators on silicon, germanium and other cubic channels", "design": {"channel": "3C-SiC", "host": "Ti", "guest": "Al", "share": 0.5, "nitrogen": 0.1}, "what": "one cell of amorphous Al₀.₅Ti₀.₅O₁.₅N₀.₁₇", "formula": "Al21Ti21N7O63", "method": "Quenched from the melt with the learned potential PET-MAD, which also gave the vibrations, and relaxed with its cell in r²SCAN (our DFT code). The gap with vibrations is from one snapshot, so its difference from the gap at rest is noisy. A gap is at Γ. It passes over one filled level for every 20 anions, and up to as many empty ones that are spread over fewer than ten atoms. The optical permittivity is from r²SCAN in VASP.", "check_against_measurements": {"summary": "This method failed its check, against internal photoemission from one group on 12 channels and photoemission from seven groups on silicon. Between channels, a change in the insulator's conduction edge over the channel's valence edge was 0.68 eV off (root mean square), where 0.5 was allowed and predicting no change gives 0.70. A change of insulator was 0.69 eV off for electrons, against 0.64, and 0.87 for holes, against 0.92. Without silica, both were about twice as far off as predicting no change. Against internal photoemission, the conduction edges of insulators other than silica lay 0.5 eV too low on silicon, on average, and 0.5 eV too high on germanium. Barriers for holes were 0.7 eV too high on average, and Al₂O₃'s and HfO₂'s on silicon 0.9 to 2.3 eV too high. Nine of the alloy channels weren't compared, SiGe among them. The channel's gap, which the barrier for electrons subtracts, is unchecked, as are the density, the permittivity and the bonds.", "properties": {}}, "caveats": ["By our own rule, a cell is partly crystallised if its cations' strongest Bragg peak is over half a perfect crystal's. Glassy ones have 0.15 to 0.4 of it, and some lie between.", "The hybrid's gaps of these glasses can miss those of real films by about 2 eV either way. Silica's is 9.9 eV against a measured 8.9 (Afanas'ev and Stesmans, 2000)."], "quench_ps": 14.1, "partly_crystallised": false, "density_g_cm3": 3.047, "optical_permittivity_zz": 3.726, "gap_ev": {"r2scan": 3.284, "hse06": 4.495, "dielectric_dependent_pbe0": 5.442, "dielectric_dependent_pbe0_with_vibrations": 4.978}, "cations": {"Al": {"anions_around": 4.19, "median_bond_angstrom": 1.786}, "Ti": {"anions_around": 5.143, "median_bond_angstrom": 1.938}}, "largest_force_left_ev_angstrom": 0.039, "structure_from_learned_potential": {"lattice_angstrom": [[11.337, 0.0, 0.0], [0.0, 11.337, 0.0], [0.0, 0.0, 11.337]], "sites_fractional": [["Ti", 0.8401, 0.3884, 0.9363], ["Al", 0.8735, 0.0094, 0.9141], ["O", 0.9561, 0.0946, 0.2347], ["Ti", 0.454, 0.5919, 0.5771], ["N", 0.6029, 0.8612, 0.3651], ["O", 0.7179, 0.0837, 0.1929], ["Ti", 0.2799, 0.1565, 0.7798], ["Ti", 0.4229, 0.6201, 0.0277], ["Ti", 0.7266, 0.5577, 0.7174], ["O", 0.5359, 0.0399, 0.4866], ["Al", 0.6737, 0.9463, 0.5017], ["O", 0.1292, 0.8732, 0.1628], ["O", 0.2422, 0.9993, 0.7563], ["O", 0.5371, 0.6777, 0.9388], ["O", 0.3805, 0.2933, 0.8575], ["O", 0.8982, 0.4915, 0.3685], ["O", 0.7848, 0.2982, 0.0508], ["O", 0.6427, 0.4044, 0.2198], ["O", 0.6623, 0.6167, 0.34], ["Ti", 0.1084, 0.5776, 0.0414], ["O", 0.3619, 0.0846, 0.9121], ["O", 0.7358, 0.4733, 0.8548], ["O", 0.144, 0.7025, 0.6734], ["Ti", 0.3249, 0.1612, 0.2916], ["O", 0.7861, 0.0125, 0.4028], ["Ti", 0.0094, 0.1926, 0.71], ["N", 0.8669, 0.8366, 0.2417], ["O", 0.9759, 0.4602, 0.9898], ["O", 0.7453, 0.4866, 0.5504], ["Ti", 0.0831, 0.9281, 0.7561], ["O", 0.8026, 0.5949, 0.1457], ["Al", 0.516, 0.3559, 0.1489], ["Ti", 0.5562, 0.1357, 0.6265], ["Al", 0.4774, 0.1899, 0.9178], ["O", 0.7389, 0.0863, 0.9456], ["O", 0.3464, 0.5536, 0.8726], ["Al", 0.1862, 0.6375, 0.534], ["Ti", 0.7533, 0.5093, 0.272], ["O", 0.0368, 0.9435, 0.3808], ["Al", 0.8121, 0.8169, 0.7216], ["Al", 0.8137, 0.2386, 0.5307], ["Ti", 0.7157, 0.912, 0.2451], ["O", 0.2528, 0.6696, 0.0789], ["O", 0.4055, 0.3147, 0.2526], ["O", 0.2036, 0.135, 0.2026], ["O", 0.813, 0.2576, 0.3799], ["Al", 0.2777, 0.8088, 0.1617], ["O", 0.4804, 0.6479, 0.1714], ["N", 0.658, 0.2516, 0.5815], ["Ti", 0.3316, 0.9117, 0.8931], ["Al", 0.2571, 0.6418, 0.7776], ["O", 0.2429, 0.4882, 0.3749], ["O", 0.4919, 0.7298, 0.6418], ["O", 0.4466, 0.0642, 0.254], ["Al", 0.2724, 0.1408, 0.5348], ["Al", 0.6505, 0.0107, 0.8208], ["O", 0.9391, 0.9335, 0.033], ["Al", 0.0208, 0.6577, 0.7557], ["Ti", 0.8369, 0.7484, 0.1098], ["N", 0.0725, 0.9292, 0.5939], ["Al", 0.8185, 0.1309, 0.3032], ["O", 0.4798, 0.4296, 0.4787], ["O", 0.0713, 0.3231, 0.2922], ["O", 0.0673, 0.5375, 0.5042], ["N", 0.6968, 0.7093, 0.7498], ["O", 0.3025, 0.5714, 0.6283], ["O", 0.7779, 0.9196, 0.8296], ["O", 0.1528, 0.2529, 0.8214], ["Ti", 0.5283, 0.7091, 0.3147], ["O", 0.6916, 0.8271, 0.1114], ["Ti", 0.44, 0.9551, 0.3682], ["Al", 0.0652, 0.8444, 0.0207], ["N", 0.2889, 0.0163, 0.4318], ["O", 0.0793, 0.5508, 0.1942], ["O", 0.9949, 0.7062, 0.0339], ["O", 0.2979, 0.2535, 0.4329], ["O", 0.3513, 0.8768, 0.0424], ["Al", 0.3367, 0.4163, 0.934], ["O", 0.5497, 0.2283, 0.0511], ["Al", 0.1689, 0.9021, 0.459], ["Al", 0.361, 0.3904, 0.3875], ["O", 0.5681, 0.5042, 0.6719], ["Al", 0.6986, 0.1725, 0.0658], ["N", 0.9885, 0.0574, 0.8038], ["Al", 0.6101, 0.4012, 0.5573], ["O", 0.9342, 0.2973, 0.8351], ["O", 0.3503, 0.7689, 0.8133], ["O", 0.1594, 0.87, 0.9051], ["O", 0.1978, 0.4186, 0.0057], ["Ti", 0.9363, 0.9677, 0.5162], ["O", 0.2001, 0.7555, 0.4413], ["O", 0.0409, 0.2206, 0.0495], ["Ti", 0.0743, 0.3258, 0.9455], ["O", 0.3784, 0.8277, 0.2803], ["O", 0.9268, 0.3344, 0.5927], ["O", 0.9059, 0.5765, 0.6852], ["O", 0.6552, 0.0044, 0.6564], ["Ti", 0.9133, 0.4836, 0.5371], ["O", 0.1197, 0.6015, 0.8624], ["O", 0.44, 0.6507, 0.4287], ["Al", 0.0644, 0.2013, 0.1999], ["O", 0.3831, 0.1655, 0.6462], ["O", 0.5692, 0.1458, 0.803], ["Al", 0.9968, 0.938, 0.2316], ["O", 0.5259, 0.9132, 0.8466], ["O", 0.8128, 0.8664, 0.5711], ["O", 0.9587, 0.7977, 0.7778], ["Ti", 0.5347, 0.7591, 0.7986], ["O", 0.1499, 0.1701, 0.6263], ["O", 0.9043, 0.1184, 0.5844], ["Ti", 0.0848, 0.4727, 0.3336], ["O", 0.4426, 0.4494, 0.0464]]}, "structure_after_r2scan": {"lattice_angstrom": [[11.111, -0.137, -0.039], [-0.137, 11.579, -0.226], [-0.039, -0.226, 11.349]], "sites_fractional": [["Ti", 0.8344, 0.382, 0.9295], ["Al", 0.8733, 0.0012, 0.919], ["O", 0.9586, 0.0917, 0.2369], ["Ti", 0.4528, 0.5919, 0.5754], ["N", 0.6017, 0.8628, 0.3643], ["O", 0.717, 0.0828, 0.1933], ["Ti", 0.2799, 0.1488, 0.7783], ["Ti", 0.427, 0.6166, 0.0259], ["Ti", 0.7262, 0.5566, 0.7173], ["O", 0.5387, 0.0436, 0.4843], ["Al", 0.6727, 0.9487, 0.5006], ["O", 0.13, 0.872, 0.1623], ["O", 0.2489, 0.9898, 0.7545], ["O", 0.5425, 0.6785, 0.9409], ["O", 0.3806, 0.2875, 0.8585], ["O", 0.8935, 0.4954, 0.3622], ["O", 0.7798, 0.2996, 0.0466], ["O", 0.6416, 0.4122, 0.2221], ["O", 0.6619, 0.6277, 0.3458], ["Ti", 0.1055, 0.5775, 0.038], ["O", 0.364, 0.0829, 0.9126], ["O", 0.7355, 0.4706, 0.8508], ["O", 0.1459, 0.7143, 0.6827], ["Ti", 0.3293, 0.16, 0.2883], ["O", 0.7879, 0.0123, 0.4035], ["Ti", 0.0109, 0.1744, 0.7247], ["N", 0.8632, 0.8392, 0.2405], ["O", 0.9727, 0.4569, 0.9835], ["O", 0.7404, 0.4896, 0.5482], ["Ti", 0.0892, 0.9175, 0.7543], ["O", 0.796, 0.6024, 0.1426], ["Al", 0.5161, 0.3572, 0.1467], ["Ti", 0.56, 0.1378, 0.6286], ["Al", 0.4789, 0.1901, 0.9189], ["O", 0.7412, 0.0814, 0.9506], ["O", 0.3491, 0.547, 0.8688], ["Al", 0.1838, 0.6516, 0.5405], ["Ti", 0.7509, 0.5224, 0.2714], ["O", 0.0359, 0.9457, 0.3823], ["Al", 0.8107, 0.8166, 0.7172], ["Al", 0.8182, 0.2438, 0.5347], ["Ti", 0.7113, 0.9131, 0.2407], ["O", 0.2558, 0.6717, 0.0736], ["O", 0.406, 0.3109, 0.2494], ["O", 0.2031, 0.1355, 0.1996], ["O", 0.8136, 0.252, 0.3845], ["Al", 0.2801, 0.8102, 0.1572], ["O", 0.4832, 0.6491, 0.1706], ["N", 0.6595, 0.2572, 0.5876], ["Ti", 0.338, 0.9125, 0.8962], ["Al", 0.2598, 0.6393, 0.7814], ["O", 0.2459, 0.4833, 0.3623], ["O", 0.4934, 0.7276, 0.6452], ["O", 0.4475, 0.0599, 0.2517], ["Al", 0.2746, 0.1455, 0.5331], ["Al", 0.651, 0.0127, 0.8193], ["O", 0.9375, 0.9257, 0.0341], ["Al", 0.0199, 0.6602, 0.7591], ["Ti", 0.8326, 0.7502, 0.1067], ["N", 0.0704, 0.9305, 0.5935], ["Al", 0.8197, 0.1271, 0.3071], ["O", 0.4783, 0.4312, 0.4763], ["O", 0.0655, 0.3258, 0.2926], ["O", 0.0689, 0.549, 0.4961], ["N", 0.6989, 0.7063, 0.7509], ["O", 0.2969, 0.5762, 0.628], ["O", 0.7753, 0.9203, 0.8238], ["O", 0.1517, 0.2365, 0.8345], ["Ti", 0.5241, 0.7109, 0.3184], ["O", 0.6859, 0.8276, 0.1071], ["Ti", 0.4382, 0.9578, 0.3658], ["Al", 0.0655, 0.841, 0.0187], ["N", 0.2886, 0.0203, 0.4291], ["O", 0.0785, 0.5496, 0.1887], ["O", 0.9938, 0.7043, 0.0313], ["O", 0.299, 0.2529, 0.4317], ["O", 0.3553, 0.8845, 0.0458], ["Al", 0.3388, 0.4139, 0.9295], ["O", 0.5494, 0.2271, 0.0552], ["Al", 0.1689, 0.9056, 0.4586], ["Al", 0.3595, 0.3871, 0.3831], ["O", 0.5632, 0.5048, 0.6734], ["Al", 0.6997, 0.1711, 0.0695], ["N", 0.9927, 0.0443, 0.8106], ["Al", 0.6062, 0.4006, 0.5586], ["O", 0.9303, 0.2844, 0.8324], ["O", 0.355, 0.7633, 0.8224], ["O", 0.1621, 0.8676, 0.9056], ["O", 0.1975, 0.4205, 0.0011], ["Ti", 0.9341, 0.972, 0.5183], ["O", 0.202, 0.7629, 0.4485], ["O", 0.0332, 0.2252, 0.0553], ["Ti", 0.0717, 0.3221, 0.9498], ["O", 0.3768, 0.8255, 0.2806], ["O", 0.93, 0.3486, 0.5835], ["O", 0.9057, 0.5788, 0.6832], ["O", 0.6548, 0.0077, 0.6555], ["Ti", 0.9112, 0.4889, 0.5317], ["O", 0.1193, 0.5992, 0.859], ["O", 0.4347, 0.6503, 0.4305], ["Al", 0.0634, 0.2021, 0.2026], ["O", 0.3872, 0.1632, 0.6462], ["O", 0.5747, 0.1464, 0.8061], ["Al", 0.9983, 0.9393, 0.2315], ["O", 0.5261, 0.9136, 0.8473], ["O", 0.8099, 0.8695, 0.5699], ["O", 0.9563, 0.7968, 0.7789], ["Ti", 0.5372, 0.7586, 0.8034], ["O", 0.1574, 0.1644, 0.6345], ["O", 0.9041, 0.1239, 0.5909], ["Ti", 0.0856, 0.4753, 0.3288], ["O", 0.4456, 0.4481, 0.0447]]}, "run_times": ["r²SCAN and HSE06 on the channel's crystal in our DFT code (8 atoms): 9 s on 16 vCPUs (AMD EPYC).", "melt, quench and vibrations of the glass with PET-MAD, 6 runs (112 atoms): 2,227 to 2,305 s each on 4 vCPUs (AMD EPYC).", "r²SCAN relaxation of the glass in our DFT code, 6 runs (112 atoms): 220 to 938 s each on 16 vCPUs (AMD EPYC).", "levels of the glass in our DFT code, once with HSE06 and twice with dielectric-dependent PBE0, 6 runs (112 atoms): 280 to 652 s each on 16 vCPUs (AMD EPYC).", "melt and quench of the insulator on the channel with PET-MAD, 10 runs (240 atoms): 618 to 1,605 s each on 16 vCPUs (AMD EPYC, Intel Xeon).", "r²SCAN relaxation of the stack in our DFT code, 10 runs (240 atoms): 84 to 164 s each on 16 vCPUs (AMD EPYC, Intel Xeon)."]}